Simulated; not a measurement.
{"formula": "Hf2(CN2)N2", "space_group": "P-3m1", "property": "point defect", "of": {"defect": "Al on Hf's site"}, "method": {"name": "r²SCAN supercell at one k-point, searched from several starting structures in PBEsol, corrected for its size, and set against HSE06's band edges", "program": "VASP 6.6.1, with our DFT code for the band edges and the permittivity, and pydefect 0.10.1 for the correction", "known_error": "Twenty-four acceptors' levels were 0.26 eV from measured ones on average, and mostly too deep, and localised holes were up to 0.8 eV too deep; formation energies were 0.5 eV off for Schottky and Frenkel pairs, nearly all in halides, and a like calculation of neutral oxygen vacancies was 0.8 eV off."}, "notes": ["Charges from +1 to −1 were calculated, in a supercell of 63 atoms whose images lie 10.1 Å apart. There, at one mean-value k-point, away from Γ, VASP relaxed nine defect structures with PBEsol, and then, with r²SCAN, the best at each charge that the defect held. A relaxation stops, often at its first step in the second functional, once it is predicted to gain under 4 meV more in the first or 8 meV in the second, and that gain is counted. One that runs out of steps may have up to 50 meV left. The size correction (after Kumagai and Oba) uses a static permittivity of 16.9 to 18.3 by axis.", "The remaining notes are on the crystal's structure and ground state.", "The gap in r²SCAN is typically 20 to 30% too narrow, by our tests."], "caution": "Some of these results are doubtful; see the notes after them.", "structure": {"cell": {"a": 3.515, "c": 8.04}, "sites": [["Hf", "2d", "1/3", "2/3", 0.3358], ["C", "1a", 0, 0, 0], ["N", "2c", 0, 0, 0.1524], ["N", "2d", "1/3", "2/3", 0.6057]], "relaxed_in": "r²SCAN", "starting_structure": "a calculated one, made by putting other elements into a structure from the Materials Project or the Crystallography Open Database and relaxing it with the learned potential PET-OMat"}, "values": {"host_band_gap_eV": 3.54, "stable_charges": [1, 0, -1], "transition_levels": [{"charges": "+1/0", "above_valence_band_eV": null, "below_conduction_band_eV": null}, {"charges": "0/-1", "above_valence_band_eV": 0.37, "below_conduction_band_eV": 3.17}], "formation_energy_with_fermi_level_at_valence_band_top_eV": {"+1": 2.62, "0": 2.77, "-1": 3.13}, "formation_energy_with_fermi_level_in_mid_gap_eV": 1.36, "growth_for_these_energies": {"chemical_potentials_from_elements_at_0_K_eV": {"Al": -3.03, "Hf": -4.06}, "in_equilibrium_with": ["elemental C", "solid Hf₃N₄ from the Materials Project", "solid AlN from the Materials Project"]}, "unpaired_electrons": {"+1": 0, "0": 1, "-1": 0}}, "ground_state": {"method": "r²SCAN", "program": "our DFT code", "energy_above_hull_meV_per_atom": 0, "magnetic_order": "none"}, "notes_on_the_results": {"notes": ["Aligned by the mean electrostatic potential, HSE06's valence-band top lies 0.42 eV below r²SCAN's, and its conduction-band bottom 0.32 eV above r²SCAN's, whose gap is 2.81 eV with the supercell's settings. These values leave out spin–orbit coupling, which hardly changes the ground state's gap. Unless it is said below, a deep level stays put while those edges move, so its depth changes by that edge's shift.", "The level (+1/0) isn't settled, since if the localised hole comes out too deep, it comes out too near the valence band. The crossing (+1/−1) doesn't depend on that, and lies 0.26 eV above the valence-band top. At the level (0/−1) the hole is localised on a single N (one with 1 Al and 3 Hf neighbours), though it is at the point of spreading. Its energy is taken from the orbital that it empties, in the distorted cell with that orbital filled, since r²SCAN would spread it out, and moves with the valence-band top from r²SCAN to HSE06. In our tests holes that spread this far over their neighbours came out 0.2 to 0.3 eV too deep in a cell of the usual size.", "At a charge of −1, it has 4 N at 1.86 to 1.90 Å, where Hf had 7 N at 2.08 to 2.51 Å (of which 3 N are now 3.19 Å away), and lies 0.5 Å off the site. At a charge of +1, it has 5 N at 1.89 to 2.17 Å, where Hf had 7 N at 2.08 to 2.51 Å (of which 2 N are now 2.91 Å away), and lies 0.4 Å off the site, and one N atom has moved 0.7 Å towards the defect's site, and two N have formed a bond of 1.64 Å. At a charge of 0 the defect has the localised hole. 40% of its orbital is on one N, with 8% on another N nearby. The first N's bond to Al, of 1.86 Å, hardly changes, and its 3 bonds to Hf, of 2.12 to 2.24 Å, lengthen by between 0.02 and 0.40 Å. The N moves 0.20 Å relative to those neighbours.", "By these energies the crystal can't form from N₂ at 1000 K and 1 bar (−1.03 eV for N), so the growth that needs the least of that gas is taken, whether or not it is the best.", "The following capture's numbers are only for information, and aren't settled, since the carrier is loosely trapped, and in GaN such a one's emission came out 0.8 eV too low. At a charge of 0 the defect can capture an electron from the conduction-band bottom, which frees 3.17 eV. The atoms then move, by 3.5 amu^½ Å in mass-weighted distance, and give 0.90 eV to phonons, so the emission peaks at 2.27 eV. Of that relaxation, 0.22 eV is the correction for the cell's size, mostly for the ions' polarisation beyond it. The motion and its forces are only those within the cell. By the forces that set off that motion, the phonons' mean energy is 47 meV, and so the Huang–Rhys factor is 19. That makes the band 0.49 eV wide at half its height in the cold, and 0.57 eV at 300 K. The two states' parabolas cross 1.4 eV up, which is the classical barrier to capture without light. Any error in HSE06's gap passes into these energies.", "These numbers aren't settled, and are only for information. Counted from the valence-band top, the runs put the level (+1/0) at 0.14 eV.", "With the Fermi level less than 0.41 eV below the conduction-band bottom its energy is below zero, so it would form until it had pushed the Fermi level back.", "The charge 0 is stable by only 0.11 eV, which is within this method's error, so it may not be stable at all. This Al has no valence electron left to give once the defect's charge is −1, so at +1 the further holes are on the host's atoms. Only the nearest neighbours are listed, so longer bonds may be left out. HSE06 often makes so wide a gap too narrow, by a few tenths of an eV or, in the widest, by over 2 eV, so levels may lie further from one edge or both than is given, and one just inside the true gap may be missed. The edges' error also passes into the formation energies of charged states, and of those with a shallow or localised carrier."]}, "run_times": {"this_property": ["Our DFT code, r²SCAN single point (7 atoms, 144 k-points): 6 s on 4 vCPUs (AMD EPYC).", "Our DFT code, HSE06 single point with band energies (7 atoms, 144 k-points, bands at 1 k-point): 23 s on 16 vCPUs (AMD EPYC).", "Our DFT code, r²SCAN single point with band energies (7 atoms, 243 k-points, bands at 4 k-points): 6 s on 4 vCPUs (AMD EPYC).", "Our DFT code, r²SCAN DFPT Γ-point phonons, permittivity and Born charges with their ground state (7 atoms, 144 k-points, further k-points of its own for the field's response): 16 s on 16 vCPUs (AMD EPYC).", "pydefect, finite-size charge corrections, 12 runs: 2 to 4 s each on 4 vCPUs, summing to 34 s.", "Its runs, timed or not, include those on the perfect crystal, and any on an element, but not those behind its hull of competing phases."]}}